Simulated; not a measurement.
{"material": "amorphous Ge₀.₆Mg₀.₄O₁.₃₇N₀.₁₅ on SiGe₃", "family": "amorphous insulators on silicon, germanium and other cubic channels", "design": {"channel": "SiGe3", "host": "Ge", "guest": "Mg", "share": 0.4, "nitrogen": 0.1}, "what": "one cell of amorphous Ge₀.₆Mg₀.₄O₁.₃₇N₀.₁₅", "formula": "Mg19Ge29N8O65", "method": "Quenched from the melt with the learned potential PET-MAD, which also gave the vibrations, and relaxed with its cell in r²SCAN (our DFT code). The gap with vibrations is from one snapshot, so its difference from the gap at rest is noisy. A gap is at Γ. It passes over one filled level for every 20 anions, and up to as many empty ones that are spread over fewer than ten atoms. The optical permittivity is from r²SCAN in VASP.", "check_against_measurements": {"summary": "This method failed its check, against internal photoemission from one group on 12 channels and photoemission from seven groups on silicon. Between channels, a change in the insulator's conduction edge over the channel's valence edge was 0.68 eV off (root mean square), where 0.5 was allowed and predicting no change gives 0.70. A change of insulator was 0.69 eV off for electrons, against 0.64, and 0.87 for holes, against 0.92. Without silica, both were about twice as far off as predicting no change. Against internal photoemission, the conduction edges of insulators other than silica lay 0.5 eV too low on silicon, on average, and 0.5 eV too high on germanium. Barriers for holes were 0.7 eV too high on average, and Al₂O₃'s and HfO₂'s on silicon 0.9 to 2.3 eV too high. Nine of the alloy channels weren't compared, SiGe among them. The channel's gap, which the barrier for electrons subtracts, is unchecked, as are the density, the permittivity and the bonds.", "properties": {}}, "caveats": ["By our own rule, a cell is partly crystallised if its cations' strongest Bragg peak is over half a perfect crystal's. Glassy ones have 0.15 to 0.4 of it, and some lie between.", "The hybrid's gaps of these glasses can miss those of real films by about 2 eV either way. Silica's is 9.9 eV against a measured 8.9 (Afanas'ev and Stesmans, 2000)."], "quench_ps": 14.7, "partly_crystallised": false, "density_g_cm3": 3.8, "optical_permittivity_zz": 2.96, "gap_ev": {"r2scan": 3.095, "hse06": 4.18, "dielectric_dependent_pbe0": 5.788, "dielectric_dependent_pbe0_with_vibrations": 5.53}, "cations": {"Ge": {"anions_around": 4.138, "median_bond_angstrom": 1.775}, "Mg": {"anions_around": 4.421, "median_bond_angstrom": 2.01}}, "largest_force_left_ev_angstrom": 0.041, "structure_from_learned_potential": {"lattice_angstrom": [[11.757, 0.0, 0.0], [0.0, 11.757, 0.0], [0.0, 0.0, 11.757]], "sites_fractional": [["O", 0.0848, 0.7578, 0.4783], ["O", 0.8478, 0.0423, 0.05], ["O", 0.092, 0.2531, 0.3347], ["O", 0.8061, 0.0282, 0.5291], ["Ge", 0.1076, 0.4448, 0.705], ["O", 0.2623, 0.8918, 0.0234], ["Ge", 0.5542, 0.8593, 0.7394], ["O", 0.8147, 0.3686, 0.4962], ["Ge", 0.5874, 0.5406, 0.6239], ["N", 0.4697, 0.0121, 0.1952], ["O", 0.4183, 0.3707, 0.4845], ["O", 0.9365, 0.4603, 0.9701], ["Mg", 0.0488, 0.8322, 0.3334], ["O", 0.9022, 0.5845, 0.5149], ["Ge", 0.9322, 0.97, 0.1457], ["O", 0.456, 0.0224, 0.4512], ["Ge", 0.5358, 0.1129, 0.8828], ["Ge", 0.152, 0.7941, 0.0729], ["Ge", 0.8162, 0.692, 0.5741], ["Ge", 0.3589, 0.1122, 0.2261], ["Mg", 0.4686, 0.3767, 0.3062], ["O", 0.72, 0.4041, 0.1003], ["Mg", 0.3056, 0.8817, 0.8469], ["Ge", 0.8895, 0.3188, 0.6162], ["O", 0.3017, 0.5958, 0.1178], ["Ge", 0.5524, 0.7281, 0.2147], ["Mg", 0.4228, 0.1913, 0.4752], ["O", 0.1184, 0.443, 0.1358], ["Ge", 0.6689, 0.337, 0.4807], ["O", 0.2906, 0.2089, 0.8759], ["O", 0.885, 0.969, 0.8311], ["Ge", 0.5208, 0.9646, 0.3295], ["O", 0.672, 0.9436, 0.7583], ["O", 0.5301, 0.583, 0.1959], ["O", 0.6686, 0.9857, 0.3417], ["O", 0.4002, 0.2237, 0.3139], ["Mg", 0.7749, 0.3382, 0.2436], ["Ge", 0.6545, 0.3023, 0.7427], ["N", 0.2719, 0.1822, 0.1175], ["O", 0.9258, 0.7029, 0.308], ["O", 0.0745, 0.5431, 0.3808], ["O", 0.4849, 0.5563, 0.9576], ["Mg", 0.1312, 0.2613, 0.5015], ["Ge", 0.0343, 0.9691, 0.8018], ["N", 0.5094, 0.8028, 0.3432], ["O", 0.0803, 0.2642, 0.9865], ["O", 0.4897, 0.2223, 0.9798], ["O", 0.4687, 0.5568, 0.7131], ["O", 0.1482, 0.7515, 0.2155], ["O", 0.7143, 0.6194, 0.0068], ["O", 0.3179, 0.7083, 0.8343], ["Ge", 0.4177, 0.5114, 0.0859], ["Mg", 0.4059, 0.9126, 0.5625], ["O", 0.9285, 0.2977, 0.1644], ["O", 0.0284, 0.0839, 0.1828], ["O", 0.6327, 0.1888, 0.4773], ["N", 0.8921, 0.9124, 0.2771], ["O", 0.1573, 0.5009, 0.8324], ["N", 0.5597, 0.744, 0.8408], ["Mg", 0.7767, 0.471, 0.9533], ["Mg", 0.1522, 0.6743, 0.8107], ["Ge", 0.8037, 0.7947, 0.3126], ["Mg", 0.2065, 0.3186, 0.229], ["N", 0.6153, 0.3897, 0.6181], ["Mg", 0.7124, 0.5541, 0.1692], ["O", 0.0693, 0.9886, 0.4284], ["Ge", 0.1444, 0.2233, 0.8589], ["O", 0.7083, 0.6256, 0.659], ["O", 0.1204, 0.2873, 0.7312], ["N", 0.7409, 0.7586, 0.4517], ["O", 0.111, 0.6003, 0.6524], ["O", 0.7061, 0.7237, 0.2188], ["O", 0.8355, 0.4941, 0.2791], ["O", 0.5434, 0.8152, 0.5875], ["Mg", 0.815, 0.9408, 0.6704], ["O", 0.5522, 0.189, 0.7532], ["Ge", 0.0052, 0.3743, 0.0618], ["Ge", 0.215, 0.0255, 0.4372], ["Ge", 0.741, 0.0957, 0.4141], ["Mg", 0.1899, 0.5253, 0.9968], ["O", 0.475, 0.3836, 0.138], ["O", 0.2841, 0.4418, 0.3159], ["O", 0.0445, 0.9066, 0.0587], ["Ge", 0.7723, 0.9876, 0.9331], ["Mg", 0.4284, 0.9205, 0.0614], ["O", 0.6776, 0.1017, 0.9303], ["Ge", 0.128, 0.6223, 0.5057], ["O", 0.7376, 0.8537, 0.9846], ["O", 0.0135, 0.9984, 0.6593], ["Ge", 0.9231, 0.5662, 0.3681], ["O", 0.2554, 0.1535, 0.5027], ["O", 0.2506, 0.9159, 0.5323], ["O", 0.5501, 0.597, 0.488], ["Ge", 0.9706, 0.195, 0.2702], ["Mg", 0.1516, 0.0564, 0.0616], ["O", 0.4533, 0.997, 0.918], ["Ge", 0.6434, 0.7409, 0.9699], ["O", 0.532, 0.7864, 0.0767], ["N", 0.8304, 0.1849, 0.3281], ["Mg", 0.9619, 0.0702, 0.5207], ["O", 0.124, 0.6846, 0.979], ["O", 0.1833, 0.4087, 0.5594], ["Mg", 0.1899, 0.5765, 0.2429], ["O", 0.6327, 0.3792, 0.3444], ["Ge", 0.3447, 0.2621, 0.0066], ["O", 0.9842, 0.2247, 0.5566], ["O", 0.3165, 0.4082, 0.9983], ["O", 0.1087, 0.0729, 0.8819], ["Ge", 0.589, 0.7407, 0.4651], ["O", 0.8885, 0.7927, 0.6492], ["Ge", 0.4466, 0.6372, 0.837], ["Ge", 0.2997, 0.4543, 0.4671], ["O", 0.1327, 0.8549, 0.7841], ["O", 0.9582, 0.432, 0.6837], ["O", 0.2764, 0.6032, 0.4782], ["Mg", 0.5953, 0.3412, 0.0229], ["O", 0.2529, 0.023, 0.2928], ["O", 0.4163, 0.9138, 0.7243], ["O", 0.7919, 0.2485, 0.7073], ["O", 0.6631, 0.3779, 0.8689], ["Mg", 0.1012, 0.8706, 0.5945]]}, "structure_after_r2scan": {"lattice_angstrom": [[12.012, 0.029, 0.269], [0.029, 11.749, -0.136], [0.269, -0.136, 11.527]], "sites_fractional": [["O", 0.0742, 0.757, 0.4943], ["O", 0.8511, 0.0294, 0.0688], ["O", 0.0926, 0.26, 0.3251], ["O", 0.8114, 0.0263, 0.5278], ["Ge", 0.1045, 0.432, 0.7083], ["O", 0.2685, 0.8848, 0.0327], ["Ge", 0.5204, 0.8835, 0.7659], ["O", 0.8214, 0.372, 0.4914], ["Ge", 0.5786, 0.5408, 0.6196], ["N", 0.482, 0.0135, 0.1914], ["O", 0.4116, 0.381, 0.4833], ["O", 0.9358, 0.4595, 0.9645], ["Mg", 0.0426, 0.8242, 0.345], ["O", 0.8919, 0.5937, 0.5252], ["Ge", 0.9416, 0.9684, 0.1623], ["O", 0.4584, 0.0348, 0.4538], ["Ge", 0.5664, 0.1019, 0.8655], ["Ge", 0.1578, 0.7863, 0.0851], ["Ge", 0.798, 0.6976, 0.5857], ["Ge", 0.3768, 0.1206, 0.2172], ["Mg", 0.4779, 0.3799, 0.3078], ["O", 0.7223, 0.4048, 0.0941], ["Mg", 0.2737, 0.8663, 0.8534], ["Ge", 0.8906, 0.3145, 0.6093], ["O", 0.306, 0.5899, 0.122], ["Ge", 0.5595, 0.7319, 0.22], ["Mg", 0.4117, 0.2001, 0.4773], ["O", 0.119, 0.449, 0.1298], ["Ge", 0.6795, 0.3343, 0.4751], ["O", 0.2937, 0.2011, 0.8621], ["O", 0.8827, 0.9852, 0.8252], ["Ge", 0.5277, 0.9723, 0.3302], ["O", 0.6324, 0.9799, 0.7508], ["O", 0.5343, 0.5874, 0.1988], ["O", 0.6734, 0.9855, 0.3412], ["O", 0.4161, 0.226, 0.3128], ["Mg", 0.7774, 0.3403, 0.2348], ["Ge", 0.6541, 0.3097, 0.7348], ["N", 0.288, 0.1827, 0.1105], ["O", 0.9207, 0.7027, 0.315], ["O", 0.0597, 0.5391, 0.3858], ["O", 0.4868, 0.5681, 0.9583], ["Mg", 0.1274, 0.2564, 0.492], ["Ge", 0.0303, 0.9687, 0.7967], ["N", 0.5123, 0.8122, 0.349], ["O", 0.092, 0.2678, 0.9895], ["O", 0.4988, 0.2108, 0.9699], ["O", 0.4616, 0.5512, 0.715], ["O", 0.1512, 0.7452, 0.2292], ["O", 0.7136, 0.6232, 0.9975], ["O", 0.3083, 0.6994, 0.8356], ["Ge", 0.425, 0.5108, 0.0861], ["Mg", 0.4029, 0.9266, 0.5664], ["O", 0.9324, 0.3061, 0.1617], ["O", 0.0302, 0.0879, 0.185], ["O", 0.6468, 0.1875, 0.4801], ["N", 0.8932, 0.9135, 0.2948], ["O", 0.1576, 0.4895, 0.8348], ["N", 0.5456, 0.7533, 0.8422], ["Mg", 0.7789, 0.4713, 0.9451], ["Mg", 0.1437, 0.6612, 0.8147], ["Ge", 0.801, 0.7967, 0.3211], ["Mg", 0.2047, 0.3215, 0.2111], ["N", 0.6132, 0.3913, 0.6099], ["Mg", 0.7122, 0.5561, 0.1667], ["O", 0.0778, 0.9852, 0.4124], ["Ge", 0.1485, 0.2117, 0.8586], ["O", 0.6928, 0.622, 0.6653], ["O", 0.1159, 0.276, 0.7322], ["N", 0.7312, 0.7617, 0.4603], ["O", 0.0998, 0.5906, 0.6603], ["O", 0.7107, 0.7278, 0.2203], ["O", 0.8281, 0.4986, 0.2802], ["O", 0.5313, 0.8303, 0.5994], ["Mg", 0.7814, 0.9505, 0.6735], ["O", 0.5605, 0.1943, 0.7468], ["Ge", 0.0094, 0.3814, 0.0548], ["Ge", 0.2186, 0.0209, 0.42], ["Ge", 0.7505, 0.0934, 0.4118], ["Mg", 0.2067, 0.5203, 0.9949], ["O", 0.4842, 0.387, 0.1372], ["O", 0.2757, 0.4354, 0.3127], ["O", 0.057, 0.9017, 0.0787], ["Ge", 0.7834, 0.9918, 0.9464], ["Mg", 0.4363, 0.9164, 0.0574], ["O", 0.6954, 0.1092, 0.9351], ["Ge", 0.1092, 0.6174, 0.5122], ["O", 0.7341, 0.855, 0.9546], ["O", 0.0367, 0.9953, 0.6512], ["Ge", 0.9119, 0.566, 0.3744], ["O", 0.2503, 0.1499, 0.4909], ["O", 0.2608, 0.9099, 0.5071], ["O", 0.5426, 0.6066, 0.4889], ["Ge", 0.9708, 0.2055, 0.2679], ["Mg", 0.1761, 0.0404, 0.1074], ["O", 0.4857, 0.9831, 0.9095], ["Ge", 0.6398, 0.7414, 0.9613], ["O", 0.5415, 0.7904, 0.0818], ["N", 0.8307, 0.1859, 0.3192], ["Mg", 0.9674, 0.0546, 0.5195], ["O", 0.1302, 0.6785, 0.9877], ["O", 0.1793, 0.4, 0.5598], ["Mg", 0.1892, 0.5731, 0.2494], ["O", 0.6377, 0.3762, 0.3415], ["Ge", 0.3559, 0.2545, 0.9883], ["O", 0.9816, 0.215, 0.5461], ["O", 0.332, 0.4028, 0.9929], ["O", 0.1102, 0.0642, 0.8787], ["Ge", 0.5809, 0.7522, 0.476], ["O", 0.8497, 0.8015, 0.6721], ["Ge", 0.4412, 0.6408, 0.837], ["Ge", 0.2899, 0.4547, 0.4644], ["O", 0.12, 0.844, 0.7865], ["O", 0.9594, 0.4225, 0.683], ["O", 0.2556, 0.6018, 0.4733], ["Mg", 0.602, 0.332, 0.021], ["O", 0.2594, 0.0298, 0.2711], ["O", 0.3811, 0.9167, 0.7336], ["O", 0.7886, 0.2499, 0.6998], ["O", 0.6629, 0.3831, 0.8653], ["Mg", 0.1296, 0.8668, 0.5994]]}, "run_times": ["r²SCAN and HSE06 on the channel's crystal in our DFT code (8 atoms): 227 s on 16 vCPUs (AMD EPYC).", "melt, quench and vibrations of the glass with PET-MAD, 6 runs (121 atoms): 3,193 to 3,471 s each on 4 vCPUs (AMD EPYC).", "r²SCAN relaxation of the glass in our DFT code, 6 runs (121 atoms): 292 to 993 s each on 16 vCPUs (AMD EPYC, Intel Xeon).", "levels of the glass in our DFT code, once with HSE06 and twice with dielectric-dependent PBE0, 6 runs (121 atoms): 410 to 2,894 s each on 16 vCPUs (AMD EPYC, Intel Xeon).", "melt and quench of the insulator on the channel with PET-MAD, 10 runs (247 atoms): 771 to 1,704 s each on 16 vCPUs (AMD EPYC, Intel Xeon).", "r²SCAN relaxation of the stack in our DFT code, 10 runs (247 atoms): 193 to 1,068 s each on 16 vCPUs (Intel Xeon)."]}